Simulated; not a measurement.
{"property": "core-level binding energies and their shifts (XPS)", "surface": "bare CoSi₂(111), ending in a Si–Co–Si trilayer", "species": "H2Se (hydrogen selenide), after a reaction on the surface. It is split into HSe (bonded to the surface's Co and Si) and H (bonded to the surface's Co). Within the adsorbate 1 Se–H bond opened.", "structure_from": "r²SCAN+rVV10 in our DFT code relaxed it, after a search with a learned potential. That search was for the whole adsorbate and met this product on the way, so other products may lie lower, and the barrier to it wasn't calculated. In that functional it lies at -2.26 eV from the clean slab and the free adsorbate.", "series": ["Core levels of the products of the adsorption of the hydrides of Ge, As, Se and Br on bare CoSi₂(111), ending in a Si–Co–Si trilayer, changing the element", "Core levels of the products of the adsorption of the hydrides of group 16 on bare CoSi₂(111), ending in a Si–Co–Si trilayer, changing the element", "Core levels of the products of the adsorption of H2Se on bare silicides and aluminides, changing the compound"], "slab": "The slab was cut from the bulk crystal, with 3 Si–Co–Si trilayers. The lowest is held at the bulk's places. Here its cell has 54 Si, 27 Co, Se and 2 H in all, on 1.10 nm², which makes 0.91 of the added species per nm².", "definition": "A binding energy is the energy that takes one electron out of that atom's core shell, with the other electrons relaxed and the nuclei held, as in the main line of an X-ray photoelectron spectrum (XPS). It counts from the Fermi level. For a shift from a gas, the clean face's work function is added. A shift is this line less the other, so that a positive one is a higher binding energy. Its initial-state part is the change in the depth of the shell's Kohn–Sham level without a hole, and its final-state part is the rest, which is negative where the hole is better screened. Satellites, multiplets and vibrations are left out.", "method": "Plane-wave PAW DFT in VASP 6.6.1, in r²SCAN, RPBE and PBEsol, all on that one structure, with a cutoff of 450 eV, real-space projectors, Gaussian smearing of 0.15 eV, a shifted 3×3 mesh, and the Coulomb kernel cut off across the vacuum. The PAW files are Si_GW, Co, Se_GW and H. Each energy is the difference of two self-consistent total energies, with and without the hole (ΔSCF). The hole is spherical and has no spin, and the rest of the core is frozen. The runs have no spin. The electron goes to the Fermi level. Our own classical correction, for a charge and its mirror image with the calculated dipole, takes out the repulsion of the hole's periodic images. Charges are Bader's, from critic2, and count the hole's own. They're only a rough guide to a shift, since a hole makes its atom's basin swell, and the border between two atoms of one element moves easily. So a species' gain of Bader electrons overstates what the hole draws from the slab, most of all where its atom is bonded to the surface. A bond here is a distance within about 0.4 Å of the sum of two covalent radii.", "scale": "The calculation gives only differences, so each functional is made to match one measured line of each element, which no shift depends on: Se 3d5/2 at 53.1 eV from the Fermi level in 2H-NbSe₂ (as given by Merentsov et al., 2023); Co 2p3/2 at 778.06 eV from the Fermi level in CoTe₂ (as given by Shelke et al., 2025); Si 2p3/2 at 107.1 eV in SiH4 gas (our estimate from the 107.3 eV that Ozaki et al., 2016 give for Si 2p, which we take for the doublet's centre).", "known_errors": "Our lab check was on faces of metals, clean and with atoms or small molecules. r²SCAN missed 19 measured shifts of the substrate's own top atoms by 0.07 eV on average, or 20% of their mean size (RPBE by 0.06 eV and PBEsol by 0.06 eV), and by 0.1 at most, and had the right sign in 15 of the 15 of 0.2 eV or more. It missed 34 binding energies by 0.20 eV on average, or 0.05% (RPBE by 0.26 eV and PBEsol by 0.27 eV), and by 0.7 at most. In a change of those from one species or surface to another it missed by 0.29 eV, or 23% of the changes' mean size. That met our own marks. It had no case like this one, with such a species on this sort of substrate, so these values' errors may be larger. The scale of Se and Co is set in a metallic crystal, and carries over to other materials less well. On such scales r²SCAN's binding energies of gases were off from measurements by -0.1 to +0.1 eV for Sn, -1.2 to -0.3 eV for Ti, -1.1 to -0.3 eV for Cr, +0.3 to +0.4 eV for Fe and +0.2 to +0.9 eV for Co (at most 0.3%), and no other element was tested. A distance between such a line and another element's has that error too, and shifts between like compounds should be surer. On the molecules by which we chose the PAW files, r²SCAN's shifts differed on average from those of all-electron PySCF, whose whole core relaxes, by 0.03 eV for Se (2%; 2 molecules; 0.03 eV in the final-state part alone), 0.04 eV for Co (5%; 2 molecules; 0.17 eV in the final-state part alone) and 0.18 eV for Si (7%; 6 molecules; 0.11 eV in the final-state part alone). In tests on Al, Cu or Ru, a line moved by 0.02 eV on average and 0.07 at most with the holes twice as far apart, at the same coverage (6 holes, in PBEsol); by 0.01 eV on average and 0.02 at most with a finer k-mesh (6 holes, in PBEsol); by 0.04 eV on average and 0.14 at most with a cutoff of 600 eV and exact projectors (6 holes, in r²SCAN). At the top of a tall species the holes' distance moved one by 0.11 eV. No thicker slab of a metal was tested. No shift of a surface species from a free molecule was checked against measurements, and such a one also has the error of the face's vacuum level. The lines are for this coverage, and include the field of the species in the other cells. In three PBEsol tests outside metals, a quarter of the coverage moved a line by 0.14 to 0.37 eV, or 14 to 27% of the species' change to the vacuum level. A line also depends on its structure: bonds 0.02 Å shorter moved one molecule's Hf 4f by 0.22 eV.", "substrate": {"about": "Its own lines are of a hole in a supercell of 81 atoms of the bulk crystal, at the slab's calculated lattice. The scales' crystals have lattices of their own, so even a pure metal's line can differ a little from the one that sets its scale.", "binding_energy_eV": {"Co 2p3/2": {"r²SCAN": 778.54, "RPBE": 778.61, "PBEsol": 778.59}, "Si 2p3/2": {"r²SCAN": 99.39, "RPBE": 99.5, "PBEsol": 99.58}}, "clean_face's_work_function_eV": {"r²SCAN": 5.29, "RPBE": 5.06, "PBEsol": 5.2}, "work_function_with_the_species_in_r²SCAN_eV": 4.9}, "lines": [{"line": "Se 3d5/2", "atom": "Se1", "which_is": "Se in HSe, bonded to H, and to Si and Co of the surface", "atoms_like_it_with_itself": 1, "bond_lengths_ang": {"H": [1.48], "surface Si": [2.36], "surface Co": [2.45]}, "height_over_the_clean_face's_outermost_heavy_atom_ang": 1.8, "binding_energy_eV": {"r²SCAN": 54.93, "RPBE": 54.81, "PBEsol": 54.75}, "shifts": [{"from": "free H2Se's Se bonded to 2 H", "eV": {"r²SCAN": -2.25, "RPBE": -2.4, "PBEsol": -2.26}, "initial-state_part_in_r²SCAN_eV": 1.53, "final-state_part_in_r²SCAN_eV": -3.78}], "in_r²SCAN": {"bader_charge_without_and_with_the_hole_e": [-0.3, -0.22], "species'_gain_of_bader_electrons_with_the_hole": 0.68, "correction_for_the_hole's_images_already_included_eV": -0.01}}, {"line": "Co 2p3/2", "atom": "Co2", "which_is": "surface Co bonded to 7 Si, and to Se of the species", "atoms_like_it_with_itself": 1, "bond_lengths_ang": {"Si": "2.29 to 2.40", "species Se": [2.45]}, "height_over_the_clean_face's_outermost_heavy_atom_ang": -0.5, "binding_energy_eV": {"r²SCAN": 778.34, "RPBE": 778.39, "PBEsol": 778.4}, "shifts": [{"from": "the substrate's own line", "eV": {"r²SCAN": -0.2, "RPBE": -0.21, "PBEsol": -0.19}, "initial-state_part_in_r²SCAN_eV": -0.05, "final-state_part_in_r²SCAN_eV": -0.15}], "in_r²SCAN": {"bader_charge_without_and_with_the_hole_e": [-0.82, -0.58], "correction_for_the_hole's_images_already_included_eV": 0.0}}, {"line": "Si 2p3/2", "atom": "Si3", "which_is": "surface Si bonded to 3 Co and 3 Si, and to Se of the species", "atoms_like_it_with_itself": 1, "bond_lengths_ang": {"Co": [2.22, 2.23, 2.32], "Si": [2.56, 2.59, 2.62], "species Se": [2.36]}, "height_over_the_clean_face's_outermost_heavy_atom_ang": 0.0, "binding_energy_eV": {"r²SCAN": 99.34, "RPBE": 99.42, "PBEsol": 99.53}, "shifts": [{"from": "the substrate's own line", "eV": {"r²SCAN": -0.05, "RPBE": -0.07, "PBEsol": -0.05}, "initial-state_part_in_r²SCAN_eV": 0.03, "final-state_part_in_r²SCAN_eV": -0.08}], "in_r²SCAN": {"bader_charge_without_and_with_the_hole_e": [0.82, -0.21], "correction_for_the_hole's_images_already_included_eV": 0.0}}, {"line": "Co 2p3/2", "atom": "Co4", "which_is": "surface Co bonded to H and 7 Si", "atoms_like_it_with_itself": 1, "bond_lengths_ang": {"H": [1.58], "Si": "2.23 to 2.36"}, "height_over_the_clean_face's_outermost_heavy_atom_ang": -0.6, "binding_energy_eV": {"r²SCAN": 778.56, "RPBE": 778.61, "PBEsol": 778.6}, "shifts": [{"from": "the substrate's own line", "eV": {"r²SCAN": 0.02, "RPBE": 0.0, "PBEsol": 0.01}, "initial-state_part_in_r²SCAN_eV": 0.1, "final-state_part_in_r²SCAN_eV": -0.08}], "in_r²SCAN": {"bader_charge_without_and_with_the_hole_e": [-0.95, -0.7], "correction_for_the_hole's_images_already_included_eV": 0.0}}], "agreement_of_the_functionals": {"shifts_whose_sign_they_agree_on": 2, "shifts_whose_sign_they_disagree_on": 0, "other_shifts_within_0.1_eV_of_zero_in_one_or_more": 2, "their_mean_span": "0.05 eV, or 8% of the shifts' mean size"}, "clean_face's_top_atoms'_binding_energies_in_r²SCAN_eV": ["Si bonded to 3 Co and 3 Si, 0.0 Å deep: 98.54", "Co bonded to 7 Si, 0.7 Å deep: 778.24", "Si bonded to 4 Co and 3 Si, 1.4 Å deep: 99.23", "Si bonded to 4 Co, 2.9 Å deep: 99.33"], "structure": {"about": "In Å, with z along the outward normal. The atoms with lines are numbered, and the rest of the species and the slab's nearest atoms follow.", "cell_ang": [[11.259, 0.0, 0.0], [-5.629, 9.75, 0.0], [0.0, 0.0, 20.0]], "atoms": ["Se1 0.00 0.00 0.00", "Co2 -0.70 0.43 -2.30", "Si3 1.26 -0.73 -1.86", "Co4 3.10 0.41 -2.40", "H -0.64 -1.32 0.20", "H 3.11 1.10 -0.97", "Co 1.22 -2.83 -2.56", "Si 5.00 -0.69 -1.83", "Si 3.10 2.63 -1.81", "Si -2.64 -0.69 -1.84", "Si -0.68 2.68 -1.84", "Si 3.13 -1.74 -3.28", "Si 4.95 1.51 -3.29", "Si -2.54 1.49 -3.26", "Si 1.20 1.49 -3.24", "Si 3.08 0.43 -4.75", "Si -0.67 -1.73 -3.26", "Si -0.67 0.43 -4.70", "Si -0.67 -3.92 -1.86"]}, "run_times": ["the ground state of a slab in VASP, in PBEsol and then RPBE and then r²SCAN (84 atoms): 1,441 s on 16 vCPUs (AMD EPYC).", "a core hole of a slab in VASP, in PBEsol and then RPBE and then r²SCAN, 4 runs (84 atoms): 1,122 to 1,762 s each on 16 vCPUs (AMD EPYC, Intel Xeon)."]}